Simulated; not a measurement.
{"formula": "RhCu2Zn3", "space_group": "Cmmm", "property": "relaxed structure and formation energy", "method": {"name": "r²SCAN", "program": "dft", "known_error": "On alloys and other crystals with few anions or none in our tests, it missed measured formation enthalpies by 0.05 eV per atom and volumes by 1.5% on average. Its competing phases and elements may have used any of our builds. Put on one zero, their energies agreed within 0.13 meV per atom in nine of ten, but about one magnetic run in fifty ended in another state."}, "notes": ["The hull is built from a list of measured and predicted phases of these elements, in the same method. Most of those were relaxed by a learned potential and then loosely by DFT, which in a few left the potential's cell as it was.", "In our tests the cohesive energies of 22 transition metals missed by 0.4 eV per atom on average, and a compound carries its elements' errors in proportion.", "The states at the Fermi level are averaged over about 0.1 eV.", "A label such as Cu1 counts that element's sites, in the structure's order.", "The formation energy is relative to fcc Rh, fcc Cu and hcp Zn.", "Our list of phases has no other structure of this formula, so none was compared."], "values": {"formation_energy_eV_per_atom": -0.23, "energy_above_hull_meV_per_atom": 47, "cohesive_energy_eV_per_atom": 3.17, "band_gap_eV": 0.0, "states_at_fermi_level_per_eV_per_atom": 0.33, "unenhanced_sommerfeld_coefficient_mJ_per_K2_per_mol_of_atoms": 0.78, "density_g_per_cm3": 9.21, "volume_Å3_per_atom": 12.81, "magnetic_order": "none", "dimensions_of_bonding": 3, "is_polar": false, "nearest_neighbours_Å": {"Cu–Zn": 2.53, "Rh–Zn": 2.54}, "neighbours": {"Rh": "8 Zn (2 at 2.54, 4 at 2.58 and 2 at 2.62 Å), 2 Cu at 2.73 Å and 2 Rh at 2.89 Å", "Cu1": "8 Zn (4 at 2.59 and 4 at 2.60 Å) and 4 Rh at 2.73 Å [cuboctahedron]", "Cu2": "8 Zn (4 at 2.54 and 4 at 2.58 Å) and 4 Cu at 2.77 Å [cuboctahedron]", "Cu3": "8 Zn (2 at 2.53, 4 at 2.56 and 2 at 2.57 Å) and 4 Cu (2 at 2.77 and 2 at 2.83 Å) [cuboctahedron]", "Zn1": "6 Cu (2 at 2.53, 2 at 2.54 and 2 at 2.59 Å), 2 Rh at 2.54 Å and 4 Zn at 2.80 Å [cuboctahedron]", "Zn2": "5 Cu at 2.56 to 2.60 Å, 3 Rh (2 at 2.58 and 1 at 2.62 Å) and 4 Zn (2 at 2.75 and 2 at 2.80 Å) [cuboctahedron]"}, "lowest_mixture_of_other_formulas": [{"formula": "RhCuZn2", "space_group": "P4/mmm", "share_of_atoms": 0.667, "formation_energy_eV_per_atom": -0.36, "structure_is_from": "OQMD"}, {"formula": "Cu5Zn8", "space_group": "I-43m", "share_of_atoms": 0.228, "formation_energy_eV_per_atom": -0.126, "structure_is_from": "the Materials Project"}, {"formula": "Cu3Zn", "space_group": "Pm-3m", "share_of_atoms": 0.105, "formation_energy_eV_per_atom": -0.076, "structure_is_by_analogy": true}], "energy_above_that_mixture_meV_per_atom": 47}, "structure": {"cell": {"a": 3.933, "b": 11.832, "c": 6.607}, "sites": [["Rh", "4i", 0, 0.3397, 0], ["Cu", "2a", 0, 0, 0], ["Cu", "2d", 0, 0, 0.5], ["Cu", "4j", 0, 0.3357, 0.5], ["Zn", "4l", 0, 0.5, 0.2555], ["Zn", "8n", 0, 0.1685, 0.2521]], "relaxed_in": "r²SCAN", "before_relaxation": {"source": "a calculated one from the Alexandria database", "space_group": "Cmmm", "cell": {"a": 3.978, "b": 11.872, "c": 6.821}, "sites": [["Rh", "4i", 0, 0.3405, 0], ["Cu", "2a", 0, 0, 0], ["Cu", "2d", 0, 0, 0.5], ["Cu", "4j", 0, 0.3355, 0.5], ["Zn", "4l", 0, 0.5, 0.2554], ["Zn", "8n", 0, 0.1685, 0.2497]]}}, "notes_on_the_results": {"notes": ["DFT reaches this structure both by itself and after a learned potential has taken the relaxation's first steps. No distortion of lower symmetry was looked for, except any that an order of spins or orbitals brings, so the crystal may be unstable against one.", "No lower state came from starting with parallel or opposed spins."]}, "run_times": {"relaxation_and_ground_state": ["The learned potential PET-MAD, first guess at the structure, which DFT may not use (12 atoms): 10 s on 4 vCPUs (AMD EPYC).", "r²SCAN single point, 10 runs (12 atoms): from 12 s (72 k-points, spin-polarised) to 32 s (216 k-points, spin-polarised, light settings) on 4 vCPUs (AMD EPYC), summing to 3.4 min.", "r²SCAN single point, 4 runs (24 atoms, spin-polarised, light settings): from 17 s (135 k-points) to 25 s (150 k-points) on 16 vCPUs (AMD EPYC), summing to 81 s.", "r²SCAN relaxation, 3 runs (12 atoms): from 14 s (240 k-points, 6 steps) to 28 s (270 k-points, 13 steps) on 16 vCPUs (AMD EPYC), summing to 61 s.", "r²SCAN relaxation (12 atoms, 96 k-points, 6 steps): 20 s on 4 vCPUs (AMD EPYC).", "r²SCAN single point with band energies (12 atoms, 300 k-points, bands at 244 k-points): 16 s on 16 vCPUs (AMD EPYC).", "Together these used 58 vCPU-minutes."]}}